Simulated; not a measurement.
{"formula": "La2Ti2O7", "space_group": "Cmc2_1", "property": "effective masses", "method": {"name": "r²SCAN without spin–orbit coupling or phonons, as the bare bands' conductivity masses, averaged over each edge's carriers at 300 K", "program": "The DFT code and BoltzTraP2 26.3.1"}, "notes": ["A carrier's mass is the harmonic mean over directions.", "The distance to the next band is the least at one k-point, among the states within 0.1 eV of the edge.", "Values are capped at 50 mₑ. A heavier mass is only rough, and the interpolation's noise can make it far too light.", "Coordinates of k are in the reciprocal axes of the conventional cell.", "The remaining notes are on the crystal's structure and ground state.", "A real form can lie above another if it is made at high pressure or temperature. DFT can also misrank two forms, as r²SCAN puts rutile above anatase, and hcp Co above bcc.", "In a wide-gap oxide of Ti, V, Nb, Ta, Mo or W, the gap in r²SCAN is typically 0 to 15% below the measured edge of absorption, by our tests."], "caution": "Some of these results are doubtful; see the notes after them.", "values": {"electron_mass_mₑ": 2.0, "electron_masses_by_direction_mₑ": {"along a": 0.91, "along c": 3.3, "along b": 10}, "electron_density_of_states_mass_mₑ": 2.2, "effective_density_of_conduction_states_at_300_K_per_cm3": 8.1e+19, "conduction_bottom_at": "Γ", "distance_to_the_next_conduction_band_eV": 0.03, "hole_mass_mₑ": 4.6, "hole_masses_by_direction_mₑ": {"along a": 1.7, "along c": 15, "along b": "over 50"}, "hole_density_of_states_mass_mₑ": 9.0, "effective_density_of_valence_states_at_300_K_per_cm3": 6.7e+20, "valence_top_at": "near k = (0.5, 0, 0.33)", "distance_to_the_next_valence_band_eV": 0.0}, "structure": {"cell": {"a": 3.907, "b": 25.594, "c": 5.584}, "sites": [["La", "4a", 0, 0.0524, 0], ["La", "4a", 0, 0.2021, 0.4176], ["Ti", "4a", 0, 0.337, 0.4587], ["Ti", "4a", 0, 0.4391, 0.9979], ["O", "4a", 0, 0.0497, 0.5283], ["O", "4a", 0, 0.1535, 1.0007], ["O", "4a", 0, 0.2805, 0.6738], ["O", "4a", 0, 0.2977, 0.194], ["O", "4a", 0, 0.3829, 0.8102], ["O", "4a", 0, 0.4077, 0.3177], ["O", "4a", 0, 0.4889, 0.7384]], "relaxed_in": "r²SCAN", "starting_structure": "a calculated one from the Materials Project"}, "ground_state": {"method": "r²SCAN", "program": "dft", "energy_above_hull_meV_per_atom": 6, "magnetic_order": "none"}, "notes_on_the_results": {"notes": ["Holes, whose edge lies at a point near k = (0.5, 0, 0.33): 1.71 mₑ along a, 15.3 along c and 130 along b, with a harmonic mean of 4.57. Their density-of-states mass, with all bands and valleys, is 8.96 mₑ. At the edge's own wavevector, the next band lies 0.07 eV lower. Among the states within 0.1 eV of the edge, that vertical distance falls to zero.", "The remaining notes are on the crystal's structure and ground state.", "The crystal lies 6 meV per atom above another structure of this formula, a measured one (COD 1001022) in space group P2_1."], "on_the_method": {"known_error": "We have no test on bands as narrow as its holes', whose masses depend strongly on the functional, and whose real carriers often hop as small polarons, while in our tests the electrons' masses of 12 semiconductors were 8% off HSE06's."}}, "run_times": {"this_property": ["r²SCAN single point with band energies, 4 runs (22 atoms, 40 k-points): from 21 s (bands at 62 k-points) to 1.7 min (bands at 320 k-points) on 16 vCPUs (AMD EPYC), summing to 4.7 min.", "r²SCAN single point with band energies (22 atoms, 40 k-points, bands at 1 k-point): 21 s on 4 vCPUs (AMD EPYC).", "BoltzTraP2, band interpolation and Boltzmann transport (22 atoms, 8 bands, 163 irreducible k-points): 8 s on 4 vCPUs (Intel Xeon).", "Together these used 78 vCPU-minutes."]}}